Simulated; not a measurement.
{"formula": "Li4InTaO6", "space_group": "C2", "property": "band gap", "method": {"name": "HSE06, without phonons or spin–orbit coupling, but for the values that name the coupling", "program": "dft"}, "notes": ["The change that spin–orbit coupling makes to the gap is from HSE06 made self-consistent with it.", "Coordinates of k are in the reciprocal axes of the conventional cell."], "structure": {"cell": {"a": 5.314, "b": 9.182, "c": 5.205, "beta": 110.08}, "sites": [["Li", "2a", 0, 0, 0], ["Li", "2a", 0, 0.3103, 0], ["Li", "2a", 0, 0.6444, 0], ["Li", "2b", 0, 0.1534, 0.5], ["In", "2b", 0, 0.8212, 0.5], ["Ta", "2b", 0, 0.4864, 0.5], ["O", "4c", 0.2318, 0.4878, 0.2692], ["O", "4c", 0.2292, 0.6441, 0.7399], ["O", "4c", 0.235, 0.3357, 0.737]], "relaxed_in": "r²SCAN", "starting_structure": "a calculated one from the Open Quantum Materials Database"}, "values": {"band_gap_eV": 5.55, "gap_type": "indirect", "valence_top_at": "zone-boundary point k = (0, 1, 0)", "conduction_bottom_at": "zone-boundary point k = (0, 0, 0.5)", "least_direct_gap_eV": 5.76, "least_direct_gap_at": "zone-boundary point k = (0, 0, 0.5)", "band_gap_with_spin_orbit_eV": 5.54, "least_direct_gap_with_spin_orbit_eV": 5.75}, "ground_state": {"method": "r²SCAN", "program": "dft", "energy_above_hull_meV_per_atom": 47, "band_gap_eV": 4.52, "band_gap_with_spin_orbit_eV": 4.5, "magnetic_order": "none"}, "notes_on_the_results": {"on_the_method": {"known_error": "In our tests on 35 oxides of early transition metals to which it gave over 4 eV, HSE06's gap was always wider than the measured one, mostly an edge of absorption, by 1.0 eV on average."}}, "run_times": {"this_property": ["HSE06 single point with band energies, 2 runs (12 atoms, 36 k-points): 13 s (bands at 2 k-points) and 21 s (bands at 6 k-points) on 16 vCPUs (Intel Xeon).", "HSE06+SOC single point with band energies (12 atoms, 36 k-points, bands at 2 k-points): 75 s on 16 vCPUs (Intel Xeon).", "Together these used 29 vCPU-minutes."]}}